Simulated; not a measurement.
{"formula": "MgAl2S4", "space_group": "Fd-3m", "property": "phonon spectrum", "method": {"name": "harmonic phonons by finite displacements in r²SCAN", "program": "The DFT code for the forces and phonopy 4.13 for the interpolation, with our own scripts for the force constants and sums", "known_error": "In our tests of r²SCAN on insulators without moments, the highest optical frequency at Γ, without any longitudinal shift, was typically 1.3% from the measured one (91 crystals) and the entropy at 298 K 1.2% (62), with nine in ten within about 6 and 4%, but one soft polar mode was 30% too low."}, "notes": ["The force constants are from frozen waves at 6 distinct wavevectors, on a superlattice that is at least 20 Å across.", "The LO–TO splitting is from Born charges and ε∞ found by perturbation theory with r²SCAN.", "The optical frequencies at Γ are without the shift of the longitudinal modes.", "The sums over the modes are given whether or not the crystal survives to each temperature, and leave out anharmonicity and thermal expansion.", "An instability between the calculated wavevectors could be missed, as could a weak one to a uniform strain.", "The Debye temperature is that of a Debye spectrum with the same mean frequency, and can lie far from the usual one, which rests on the sound waves.", "The dispersion's lines are in the reciprocal axes of the conventional cell, and run from Γ up to the wave that doubles the primitive cell. A point with * is interpolated, which is least sure for the lowest branches, and can make a real mode imaginary. At ζ = 0 the longitudinal modes have their shift for that direction.", "The remaining notes are on the crystal's structure and ground state.", "The gap in r²SCAN is typically 20 to 30% too narrow, by our tests."], "values": {"has_imaginary_modes": false, "highest_frequency_cm-1": 480, "optical_frequencies_at_gamma_cm-1": [141, 141, 141, 159, 159, 159, 183, 183, 183, 183, 183, 183, 202, 202, 210, 210, 284, 284, 284, 299, 299, 299, 313, 313, 313, 316, 316, 373, 373, 373, 377, 384, 384, 384, 405, 422, 423, 423, 423], "highest_longitudinal_frequency_at_gamma_cm-1": 480, "frequencies_at_zone_boundary_cm-1": {"L": [77, 77, 117, 117, 132, 170, 170, 181, 186, 186, 196, 196, 199, 213, 214, 238, 246, 246, 251, 251, 268, 276, 276, 304, 304, 307, 307, 308, 308, 317, 319, 349, 349, 381, 381, 383, 386, 386, 408, 429, 455, 467], "X": [106, 106, 127, 127, 166, 166, 179, 179, 181, 181, 199, 199, 214, 214, 215, 215, 242, 242, 269, 269, 270, 270, 282, 282, 284, 284, 298, 298, 320, 320, 364, 364, 373, 373, 380, 380, 387, 387, 393, 393, 444, 444]}, "dispersion_cm-1": {"(ζ, 0, 0)": {"ζ = 0": [0, 0, 0, 141, 141, 141, 159, 159, 160, 183, 183, 183, 183, 183, 183, 202, 202, 210, 210, 284, 284, 284, 299, 299, 299, 313, 313, 316, 316, 357, 373, 373, 377, 384, 384, 384, 402, 405, 422, 423, 423, 480], "ζ = 1/2": [73, 73, 106, 132, 132, 150, 172, 175, 175, 178, 180, 183, 183, 207, 213, 213, 214, 234, 247, 282, 282, 282, 287, 288, 288, 308, 311, 317, 317, 324, 336, 371, 371, 381, 381, 385, 406, 406, 409, 422, 424, 458], "ζ = 1": [106, 106, 127, 127, 166, 166, 179, 179, 181, 181, 199, 199, 214, 214, 215, 215, 242, 242, 269, 269, 270, 270, 282, 282, 284, 284, 298, 298, 320, 320, 364, 364, 373, 373, 380, 380, 387, 387, 393, 393, 444, 444]}, "(ζ, ζ, 0)": {"ζ = 0": [0, 0, 0, 141, 141, 141, 159, 159, 160, 183, 183, 183, 183, 183, 183, 202, 202, 210, 210, 284, 284, 284, 299, 299, 299, 313, 313, 316, 316, 357, 373, 373, 377, 384, 384, 384, 402, 405, 422, 423, 423, 480], "ζ = 1/2": [67, 106, 125, 128, 138, 155, 170, 170, 173, 185, 190, 205, 210, 211, 217, 227, 240, 241, 244, 260, 264, 275, 280, 296, 297, 306, 307, 307, 315, 326, 339, 340, 361, 369, 382, 385, 392, 396, 409, 431, 437, 459], "ζ = 1": [106, 106, 127, 127, 166, 166, 179, 179, 181, 181, 199, 199, 214, 214, 215, 215, 242, 242, 269, 269, 270, 270, 282, 282, 284, 284, 298, 298, 320, 320, 364, 364, 373, 373, 380, 380, 387, 387, 393, 393, 444, 444]}, "(ζ, ζ, ζ)": {"ζ = 0": [0, 0, 0, 141, 141, 141, 159, 159, 160, 183, 183, 183, 183, 183, 183, 202, 202, 210, 210, 284, 284, 284, 299, 299, 299, 313, 313, 316, 316, 357, 373, 373, 377, 384, 384, 384, 402, 405, 422, 423, 423, 480], "ζ = 1/4*": [49, 49, 111, 133, 133, 136, 168, 168, 175, 175, 179, 192, 192, 197, 198, 222, 222, 229, 229, 277, 277, 290, 290, 292, 292, 310, 310, 315, 315, 333, 342, 367, 367, 383, 383, 389, 401, 401, 411, 419, 434, 476], "ζ = 1/2": [77, 77, 117, 117, 132, 170, 170, 181, 186, 186, 196, 196, 199, 213, 214, 238, 246, 246, 251, 251, 268, 276, 276, 304, 304, 307, 307, 308, 308, 317, 319, 349, 349, 381, 381, 383, 386, 386, 408, 429, 455, 467]}}, "density_of_states": {"bin_width_cm-1": 25, "percent_of_modes": [0, 0, 1, 2, 3, 6, 7, 9, 9, 8, 5, 10, 11, 4, 5, 10, 4, 4, 2, 0]}, "mean_frequency_cm-1": 270, "mean_frequency_by_element_cm-1": {"Mg": 275, "Al": 276, "S": 265}, "debye_temperature_of_the_mean_frequency_K": 518, "widest_gap_cm-1": 0, "zero_point_energy_meV_per_atom": 50.2, "vibrational_free_energy_meV_per_atom": {"50 K": 50, "100 K": 49, "200 K": 39, "298 K": 20, "600 K": -77, "1000 K": -264}, "vibrational_entropy_J_per_K_mol_atoms": {"50 K": 0.9, "100 K": 4.6, "200 K": 14.3, "298 K": 22.3, "600 K": 38.3, "1000 K": 50.7}, "isochoric_heat_capacity_J_per_K_mol_atoms": {"50 K": 2.4, "100 K": 9.3, "200 K": 18.2, "298 K": 21.4, "600 K": 24.0, "1000 K": 24.6}, "isochoric_specific_heat_at_298_K_J_per_g_K": 0.727, "mean_on_site_force_constant_N_per_m": {"Mg": 124, "Al": 137, "S": 150}, "rms_displacement_along_one_axis_at_298_K_Å": {"Mg": 0.09, "Al": 0.088, "S": 0.082}, "rms_displacement_along_one_axis_at_0_K_Å": {"Mg": 0.055, "Al": 0.053, "S": 0.049}}, "structure": {"origin_choice": 2, "cell": {"a": 10.183}, "sites": [["Mg", "8a", 0.125, 0.125, 0.125], ["Al", "16d", 0.5, 0.5, 0.5], ["S", "32e", 0.2619, 0.2619, 0.2619]], "relaxed_in": "r²SCAN", "starting_structure": "a calculated one from the Alexandria database"}, "ground_state": {"method": "r²SCAN", "program": "dft", "energy_above_hull_meV_per_atom": 19, "magnetic_order": "none"}, "notes_on_the_results": {"notes": ["The zone's boundary is listed only where a wave doubles the cell. The softest mode there has 62% of its kinetic energy on S and 31% on Al, and moves the atoms mostly across the wavevector.", "The spectrum has no gap wider than 6 cm⁻¹.", "The remaining notes are on the crystal's structure and ground state.", "The crystal lies 19 meV per atom above another structure of this formula, a measured one (COD 1536643) in space group Pnma."]}, "run_times": {"this_property": ["r²SCAN single point, 5 runs (14 atoms, 4×4×4 k-mesh): 8 to 25 s each on 4 vCPUs (AMD EPYC), summing to 99 s.", "r²SCAN single point, 24 runs: from 8 s (28 atoms, 32 k-points) to 32 s (56 atoms, 16 k-points) on 16 vCPUs, summing to 5.9 min.", "r²SCAN DFPT permittivity and Born charges with their ground state (14 atoms, 4×4×4 k-mesh, further k-points of its own for the field's response): 11 s on 16 vCPUs (Intel Xeon).", "phonopy, phonon spectrum and thermal properties from given force constants (14 atoms): 3 s on 4 vCPUs (AMD EPYC).", "phonopy, phonon density of states from given force constants (14 atoms): 3 s on 4 vCPUs (AMD EPYC).", "phonopy, phonon dispersion from given force constants (14 atoms): 1 s on 4 vCPUs (AMD EPYC).", "Together these used 1.7 vCPU-hours."]}}